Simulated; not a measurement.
{"material": "amorphous SiO₂/largely crystalline HfO₂ with an oxide layer of Ag, at 10.9×10¹⁴ cations/cm²", "family": "thinner and thicker dipole layers between amorphous silica and largely crystalline hafnia", "design": {"dopant": "Ag", "codopant": null, "share": 50, "cations": 12}, "added_cations_1e14_per_cm2": {"Ag": 10.88}, "method": "Learned potentials made this structure. NEP89 quenched the two films, and PET-MAD relaxed them, and then, with every mass set to 25 u, melted the middle of the stack at 5000 K, held it at 3200 K for 4.5 ps, cooled it to 1400 K in 9 ps and then to 100 K, and relaxed it. r²SCAN at 500 eV (PAW, Γ point, dipole correction) then relaxed it for up to 12 steps, towards 0.12 eV/Å. Atoms tagged 0 stayed where the potentials put them, and those tagged 2 moved as one body. The undoped stacks' and crystalline oxides' values were calculated beforehand in the DFT code, with the same PAW files. A threshold shift is the vacuum step of a blank, which is the same stack with a layer of HfO₂, less this stack's. The blank's layer has as many cations as this one. What HSE06 adds to the blank is taken from a blank with eight. No cell was tested for whether bonds still join the silica to the hafnia.", "check_against_measurements": "At this dose the method failed its check. With La, Al and Y, mean shifts from the blank were 0.37 V off, where predicting no shift gives 0.29, though the three came out in the measured order. From the stack with no layer, which wasn't the check's zero, they were 0.20 V off. The measured values were interpolated or scaled from other doses, and the other elements and quantities are unchecked at this one. No measured shift was compared for Ag.", "limits": "There is no silicon channel, gate metal or fixed charge, and the layer was put at the interface by hand. The potentials have no explicit long-range electrostatics. PET-MAD's energies favour large dipoles more than r²SCAN's do, so it probably exaggerates differences between layers. The slab's free faces can set its gap. The melt's height is fixed by an assumed volume for each oxide, which the added thickness mostly repeats.", "note": "This is one small glass. Its step scatters from glass to glass by 0.6 to 1.2 V, depending on the layer, so only the mean of many is a prediction. A state's shares are as the DFT code divides it among the atoms, and another division would give other shares.", "zero_of_the_shifts": "The blank only adds HfO₂ to HfO₂, which should shift nothing, yet its vacuum step lies 0.41 ± 0.05 V from that of the stack with no layer, for an unknown cause. So the zero of these shifts is unsure by about that much, and those from the blank were mostly more negative than the measured ones.", "threshold_shift_of_all_cells_V": {"mean": -1.134, "standard_error": 0.082, "cells": 111, "mean_from_the_stack_with_no_layer": -0.73}, "r2SCAN": {"vacuum_step_hafnia_less_silica_eV": -0.891, "slab_gap_eV": 1.002, "highest_filled_state_shares": {"Si": 0.01, "O": 0.5, "Hf": 0.01, "Ag": 0.48}, "lowest_empty_state_shares": {"Si": 0.02, "O": 0.31, "Hf": 0.02, "Ag": 0.66}, "threshold_shift_V": -0.457, "largest_force_left_eV_per_angstrom": 0.896, "dopants": {"Ag": {"effective_coordination_number": 2.37, "oxygen_bond_angstrom": 2.231, "share_of_its_oxygens_on_Si": 0.56, "share_of_its_oxygens_on_Hf": 0.5}}, "Si_O_Si_bridges": 44, "oxygens_on_one_Si": 8, "O_O_bonds": 0}, "structure_from_the_learned_potentials": {"cell_angstrom": [10.5, 10.5, 30.0], "elements": "Si O Si Si Si O O O O Si O O Si O O O O O Si O O Si O O Si Si O Si O Si O O O O Si O O Si O Si O O O Si Si O Si Si Si O Si O O O Si O O O O O O O O Si O O O O O Si O O O Hf Hf Hf Hf Hf Hf O Hf O Hf O O O O O Hf Hf O O O O Hf O O O Hf O O O O O Hf O O O O Hf Hf Hf Hf O O O O O O O O Hf O Hf O O O Hf O O O O Hf O O O O Hf O Hf O O Hf O O O Ag Ag Ag O Ag Ag Ag O Ag Ag Ag O Ag O Ag Ag", "tags": "111101100011101111100011001001100010010001111001001111000110010000110111121221211111212122211222211112121211212212112211112112211122112222221222111111111111111111", "positions_angstrom": [[9.48, 8.607, 12.04], [8.859, 10.107, 12.154], [10.336, 7.826, 16.191], [2.25, 7.228, 9.691], [8.864, 7.868, 6.592], [10.105, 1.997, 12.063], [1.561, 5.963, 10.415], [5.533, 2.681, 6.929], [7.373, 4.471, 6.289], [2.384, 2.802, 9.145], [3.026, 9.463, 12.99], [9.21, 3.863, 10.527], [4.709, 4.766, 11.978], [10.433, 10.126, 8.82], [4.524, 10.036, 10.795], [8.71, 1.165, 10.025], [9.413, 8.06, 10.485], [3.237, 1.669, 9.909], [8.069, 7.542, 9.7], [9.747, 3.645, 5.64], [7.304, 3.575, 8.734], [9.928, 2.061, 6.021], [4.915, 6.068, 12.854], [0.532, 8.861, 12.444], [4.35, 5.27, 9.049], [6.373, 3.944, 7.44], [2.494, 8.367, 10.776], [0.784, 9.171, 7.808], [3.167, 4.187, 8.93], [1.828, 5.439, 11.955], [0.58, 4.464, 12.289], [6.188, 0.344, 5.911], [8.029, 0.079, 7.756], [1.421, 7.861, 8.494], [0.037, 3.333, 11.252], [2.064, 2.247, 7.682], [4.922, 0.519, 8.263], [5.929, 2.008, 12.098], [10.311, 8.581, 6.671], [8.949, 4.845, 6.422], [3.718, 6.763, 9.129], [2.065, 6.786, 12.841], [8.726, 7.587, 12.987], [8.497, 4.549, 9.282], [4.62, 0.858, 9.859], [1.906, 10.106, 7.125], [2.13, 1.106, 6.548], [8.792, 1.113, 11.651], [5.07, 1.144, 6.763], [5.334, 5.141, 7.781], [4.551, 9.938, 12.475], [5.585, 8.978, 13.162], [5.546, 3.503, 12.556], [7.923, 5.927, 9.837], [7.746, 10.481, 6.15], [3.649, 1.097, 5.965], [9.071, 6.394, 5.917], [5.147, 4.988, 10.42], [10.288, 6.448, 15.337], [9.815, 1.931, 7.65], [0.899, 1.515, 5.55], [5.761, 1.81, 10.481], [9.45, 4.824, 7.979], [9.256, 0.728, 8.588], [8.181, 7.773, 8.077], [7.981, 8.925, 5.71], [3.106, 4.445, 11.996], [7.501, 1.769, 12.39], [8.751, 1.072, 5.433], [2.035, 8.35, 12.328], [6.774, 8.213, 10.306], [1.088, 3.019, 10.064], [2.074, 9.47, 19.72], [7.038, 9.289, 24.138], [4.809, 0.532, 16.779], [8.788, 6.705, 23.039], [5.285, 1.453, 23.036], [3.514, 5.176, 20.31], [5.285, 6.702, 23.04], [6.921, 6.407, 18.776], [6.951, 5.122, 20.436], [9.078, 2.956, 17.063], [8.666, 2.359, 18.88], [1.844, 4.04, 20.348], [1.784, 0.084, 24.507], [9.113, 3.75, 20.263], [0.04, 5.296, 22.56], [1.749, 6.563, 20.907], [0.037, 9.292, 24.139], [1.785, 6.703, 23.043], [0.033, 0.045, 22.554], [1.8, 1.19, 20.967], [3.993, 1.04, 18.691], [3.534, 0.04, 22.552], [0.036, 4.039, 24.14], [7.037, 2.566, 22.748], [1.784, 2.89, 24.564], [7.35, 8.823, 19.507], [8.781, 7.461, 19.056], [5.031, 9.3, 20.381], [8.688, 6.364, 20.886], [8.787, 8.14, 24.566], [10.369, 1.188, 18.774], [5.285, 0.082, 24.509], [6.87, 10.488, 20.446], [0.037, 7.822, 22.748], [5.375, 2.467, 17.006], [7.008, 3.756, 18.892], [8.784, 0.082, 24.513], [3.511, 0.172, 20.419], [8.787, 1.454, 23.038], [3.536, 9.289, 24.137], [0.2, 0.066, 20.359], [1.786, 8.143, 24.567], [5.288, 1.332, 20.907], [6.365, 0.321, 15.57], [7.038, 0.039, 22.553], [3.535, 7.815, 22.751], [3.082, 0.971, 15.9], [8.766, 0.89, 20.821], [5.069, 9.024, 17.464], [5.254, 2.71, 19.074], [0.036, 2.573, 22.746], [5.384, 7.828, 19.06], [1.166, 7.952, 17.142], [7.037, 7.816, 22.749], [8.783, 5.331, 24.51], [1.568, 7.636, 19.056], [3.509, 6.894, 18.981], [10.205, 8.71, 19.758], [5.286, 2.89, 24.563], [3.532, 5.288, 22.557], [0.174, 4.988, 20.515], [5.225, 4.006, 20.722], [7.034, 5.29, 22.555], [3.535, 2.566, 22.749], [5.284, 5.331, 24.513], [3.535, 4.038, 24.14], [8.788, 2.89, 24.566], [1.783, 1.455, 23.035], [8.971, 7.823, 17.13], [5.286, 8.141, 24.563], [7.036, 4.037, 24.138], [1.786, 5.332, 24.519], [3.895, 4.139, 18.598], [5.376, 6.521, 20.853], [5.312, 5.9, 15.005], [8.287, 10.011, 15.356], [5.747, 8.569, 15.305], [6.964, 1.178, 18.851], [1.551, 10.213, 15.067], [6.945, 4.942, 16.856], [3.166, 3.29, 16.686], [4.888, 1.007, 12.845], [1.447, 1.198, 17.354], [5.308, 8.557, 8.745], [6.726, 7.135, 12.464], [10.223, 9.158, 15.268], [7.408, 2.298, 15.783], [0.02, 6.182, 18.901], [7.976, 6.554, 14.841], [9.689, 4.69, 16.185]]}, "structure_after_r2SCAN": {"cell_angstrom": [10.5, 10.5, 30.0], "elements": "Si O Si Si Si O O O O Si O O Si O O O O O Si O O Si O O Si Si O Si O Si O O O O Si O O Si O Si O O O Si Si O Si Si Si O Si O O O Si O O O O O O O O Si O O O O O Si O O O Hf Hf Hf Hf Hf Hf O Hf O Hf O O O O O Hf Hf O O O O Hf O O O Hf O O O O O Hf O O O O Hf Hf Hf Hf O O O O O O O O Hf O Hf O O O Hf O O O O Hf O O O O Hf O Hf O O Hf O O O Ag Ag Ag O Ag Ag Ag O Ag Ag Ag O Ag O Ag Ag", "tags": "111101100011101111100011001001100010010001111001001111000110010000110111121221211111212122211222211112121211212212112211112112211122112222221222111111111111111111", "positions_angstrom": [[9.573, 8.704, 11.996], [8.852, 10.16, 12.099], [11.206, 9.776, 15.663], [2.274, 7.264, 9.705], [8.864, 7.868, 6.592], [10.093, 2.053, 12.052], [1.558, 6.008, 10.429], [5.533, 2.681, 6.929], [7.373, 4.471, 6.289], [2.384, 2.802, 9.145], [3.212, 9.444, 12.99], [9.237, 3.923, 10.527], [4.786, 4.956, 12.014], [10.433, 10.126, 8.82], [4.646, 10.11, 10.794], [8.71, 1.224, 9.993], [9.425, 8.029, 10.502], [3.2, 1.638, 9.905], [8.071, 7.552, 9.7], [9.747, 3.645, 5.64], [7.304, 3.575, 8.734], [9.928, 2.061, 6.021], [5.049, 6.287, 12.836], [0.624, 9.055, 12.255], [4.35, 5.27, 9.049], [6.373, 3.944, 7.44], [2.593, 8.376, 10.8], [0.784, 9.171, 7.808], [3.167, 4.187, 8.93], [1.852, 5.51, 11.968], [0.636, 4.486, 12.302], [6.188, 0.344, 5.911], [8.029, 0.079, 7.756], [1.421, 7.861, 8.494], [0.058, 3.382, 11.251], [2.064, 2.247, 7.682], [4.922, 0.519, 8.263], [5.925, 2.178, 12.072], [10.311, 8.581, 6.671], [8.949, 4.845, 6.422], [3.718, 6.763, 9.129], [2.032, 6.859, 12.86], [8.937, 7.747, 13.133], [8.49, 4.562, 9.277], [4.641, 0.931, 9.844], [1.906, 10.106, 7.125], [2.13, 1.106, 6.548], [8.792, 1.17, 11.606], [5.07, 1.144, 6.763], [5.334, 5.141, 7.781], [4.635, 10.075, 12.455], [5.839, 9.318, 13.212], [5.632, 3.681, 12.558], [7.909, 5.939, 9.832], [7.746, 10.481, 6.15], [3.649, 1.097, 5.965], [9.071, 6.394, 5.917], [5.157, 5.068, 10.425], [11.476, 8.365, 14.941], [9.815, 1.931, 7.65], [0.899, 1.515, 5.55], [5.694, 1.99, 10.454], [9.45, 4.824, 7.979], [9.256, 0.728, 8.588], [8.181, 7.773, 8.077], [7.981, 8.925, 5.71], [3.189, 4.608, 12.076], [7.484, 1.828, 12.283], [8.751, 1.072, 5.433], [2.092, 8.438, 12.362], [6.818, 8.264, 10.337], [1.101, 3.044, 10.072], [2.736, 11.599, 19.272], [7.699, 11.428, 23.63], [5.48, 2.615, 16.25], [9.449, 8.843, 22.531], [5.947, 3.592, 22.528], [4.178, 7.291, 19.789], [5.947, 8.841, 22.532], [7.589, 8.522, 18.251], [7.579, 7.267, 19.922], [9.611, 5.073, 16.517], [9.351, 4.433, 18.365], [2.541, 6.154, 19.845], [2.446, 2.222, 23.999], [9.936, 5.79, 19.697], [0.702, 7.435, 22.051], [2.433, 8.682, 20.411], [0.698, 11.43, 23.63], [2.447, 8.842, 22.535], [0.694, 2.184, 22.046], [2.462, 3.322, 20.453], [4.671, 3.142, 18.183], [4.196, 2.179, 22.044], [0.698, 6.178, 23.632], [7.699, 4.705, 22.24], [2.445, 5.028, 24.056], [8.04, 10.934, 18.981], [9.472, 9.539, 18.554], [5.711, 11.438, 19.889], [9.35, 8.45, 20.346], [9.449, 10.279, 24.057], [11.054, 3.278, 18.232], [5.947, 2.22, 24.001], [7.541, 12.596, 19.93], [0.699, 9.96, 22.24], [6.065, 4.548, 16.472], [7.713, 5.835, 18.473], [9.446, 2.221, 24.005], [4.176, 2.306, 19.924], [9.449, 3.592, 22.53], [4.198, 11.428, 23.629], [0.869, 2.189, 19.853], [2.448, 10.282, 24.059], [5.966, 3.47, 20.396], [6.94, 2.108, 15.018], [7.7, 2.178, 22.045], [4.197, 9.954, 22.243], [3.75, 2.972, 15.375], [9.428, 3.017, 20.283], [5.688, 11.126, 17.02], [5.941, 4.813, 18.59], [0.697, 4.712, 22.237], [6.068, 9.934, 18.602], [1.925, 10.154, 16.69], [7.699, 9.955, 22.241], [9.445, 7.47, 24.002], [2.264, 9.777, 18.588], [4.191, 9.016, 18.488], [10.858, 10.833, 19.237], [5.948, 5.028, 24.054], [4.194, 7.427, 22.049], [0.869, 7.103, 20.012], [5.863, 6.133, 20.222], [7.695, 7.429, 22.046], [4.197, 4.705, 22.241], [5.946, 7.469, 24.004], [4.196, 6.176, 23.632], [9.449, 5.029, 24.058], [2.445, 3.594, 22.526], [9.762, 9.694, 16.557], [5.948, 10.279, 24.055], [7.698, 6.176, 23.63], [2.448, 7.471, 24.011], [4.622, 6.272, 18.059], [6.038, 8.658, 20.353], [5.368, 7.514, 14.723], [8.866, 11.633, 14.812], [5.992, 10.198, 15.13], [7.616, 3.261, 18.317], [2.135, 12.266, 14.612], [7.508, 6.342, 16.012], [3.858, 5.5, 16.113], [4.846, 1.183, 12.813], [2.192, 3.283, 16.876], [5.293, 8.555, 8.816], [6.976, 7.141, 12.54], [10.914, 11.025, 14.642], [8.385, 3.772, 15.31], [0.73, 8.318, 18.416], [8.439, 8.658, 14.987], [10.548, 6.694, 15.645]]}, "run_times": ["melt and quench of 2 cells with the learned potential PET-MAD, 64 runs (162 atoms): 2,714 to 6,648 s each on 4 vCPUs (AMD EPYC, Intel Xeon).", "r²SCAN relaxation, 126 runs (162 atoms): 126 to 1,139 s each on 16 vCPUs (AMD EPYC, Intel Xeon).", "HSE06 single point, 3 runs (162 atoms): 479 to 527 s each on 16 vCPUs (AMD EPYC)."]}